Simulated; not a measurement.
{"formula": "AcMgPuO6", "space_group": "P312", "property": "refractive index and optical absorption", "method": {"name": "r²SCAN by independent particles, moved to HSE06's gap, without excitons, local fields, phonons or spin–orbit coupling", "program": "dft", "known_error": "We have no test on magnets, and in our tests on 54 other crystals with direct gaps over 1.2 eV, it missed the refractive index measured below the gap by 3% on average."}, "notes": ["In a magnet one shift for all transitions is crude, and those within an ion's own shell, which colour many such crystals, are missing. With Pu, spin–orbit coupling could lower the edge by anything from almost nothing to about 1.2 eV, and no value from this spectrum is corrected for that. If p, d or f levels of Pu form a band edge, spin–orbit coupling mixes them, which can brighten a weak or forbidden transition, though not one that parity forbids, and can shrink the spread between polarisations. r²SCAN misplaces the f levels of Pu, so the transitions from or to them are unreliable.", "Spin–orbit coupling, which is left out, splits a partly filled f shell, and may change the gap and this spectrum markedly.", "The onsets share the error of HSE06's gap. We have no test on such magnets, and in our tests on four magnetic dioxides of actinides HSE06 missed the measured gap by 0.3 eV on average.", "The remaining notes are on the crystal's structure and ground state.", "A partly filled 5f shell has several states in r²SCAN, and a calculation can end in one that is up to 0.1 eV per atom above the lowest, with another gap and another ranking of the magnetic orders.", "r²SCAN puts the filled 5f levels of plutonium too high and the empty ones too low, so the real gap may be much wider than r²SCAN's, as it was by 1.5 to 2 eV in our tests of three dioxides.", "With spin–orbit coupling a gap in r²SCAN is usually too narrow, so it needn't be nearer the real one than the gap without.", "r²SCAN can choose the wrong magnetic order, or give one to a crystal that really has none."], "caution": "The crystal's structure or ground state is in some doubt; see the notes after the results.", "structure": {"cell": {"a": 5.389, "c": 5.377}, "sites": [["Mg", "1a", 0, 0, 0], ["Ac", "1d", "1/3", "2/3", 0.5], ["Pu", "1e", "2/3", "1/3", 0], ["O", "6l", 0.3466, 0.0401, 0.2077]], "relaxed_in": "r²SCAN", "starting_structure": "a calculated one from the Alexandria database"}, "values": {"refractive_index_at_long_wavelengths": 2.13, "electronic_permittivity": 4.55, "refractive_index_at_589_nm": 2.24, "refractive_index_at_589_nm_by_polarisation": {"across c": 2.26, "along c": 2.22}, "birefringence_at_long_wavelengths": 0.038, "birefringence_at_589_nm": 0.041, "abbe_number": 12, "onset_of_direct_absorption_at_1_per_μm_eV": 3.01, "onset_above_band_gap_eV": 0.07, "onset_of_direct_absorption_at_10_per_μm_eV": 3.42, "direct_absorption_at_589_nm_per_μm": 0, "efficiency_of_an_ideal_solar_cell_0.5_μm_thick_by_direct_absorption_percent": 4.4}, "ground_state": {"method": "r²SCAN", "program": "dft", "energy_above_hull_meV_per_atom": 4, "magnetic_order": "ferromagnetic", "kind_of_order_is_decided_in_this_method": false}, "notes_on_the_results": {"notes": ["Every transition is moved up by 1.11 eV, which makes the least direct gap 2.94 eV, as in HSE06. That is also its band gap.", "The transition across r²SCAN's least direct gap, at Γ, is weak: its Kane energy 2|p|²/m is 0.16 eV, as a mean over polarisations (0.00 across c and 0.49 along c). No transition at that point up to 3.0 eV higher has a mean Kane energy of 1 eV.", "Some polarisation reaches 1 per μm at 2.94 eV, and at 3.16 eV all of them do, a spread of 0.22 eV. By axis, it is first reached at 3.16 eV across c and 2.94 eV along c.", "Up to 10 eV, the mean ε₂, smoothed by 0.1 eV, has peaks of 4.4 at 4.2 eV, 2.8 at 5.3 eV, 4.9 at 6.2 eV and 5.6 at 6.9 eV.", "Sunlight (AM1.5G) offers 2.2 mA/cm² above the band gap of 2.94 eV, of which a film 500 nm thick on a mirror, with no reflection at its front, absorbs 1.8. With only the radiative loss of a perfect absorber with that gap, a film's efficiency would be 4.4%.", "The remaining notes are on the crystal's structure and ground state.", "The ground state's moments on plutonium are the spins alone, without the orbital moments that spin–orbit coupling brings. The real moments on plutonium, and their order, may be quite different, or they may vanish.", "The magnetic order is undecided, since the lowest states are too close to rank with confidence.", "The gap depends on the order: in r²SCAN and on the same k-points, another state, with opposed spins and no net moment, has a gap that is 0.06 eV wider."]}, "run_times": {"this_property": ["HSE06 single point, 2 runs (9 atoms, 4×4×4 k-mesh, spin-polarised): 45 to 47 s each on 16 vCPUs (AMD EPYC).", "PBEsol+U single point, 2 runs (9 atoms, 3×3×3 k-mesh, spin-polarised): 7 to 9 s each on 4 vCPUs (AMD EPYC).", "PBEsol+U search for the lowest filling of the orbitals (9 atoms, 3×3×3 k-mesh, spin-polarised, light settings): 31 s on 4 vCPUs (AMD EPYC).", "r²SCAN single point with independent-particle optics, 2 runs (9 atoms, 392 k-points, spin-polarised): 55 s (1 k-point for the optics, 38 empty bands) and 8.4 min (53 empty bands, k·p interpolation between the k-points) on 4 vCPUs (AMD EPYC).", "Together these used 65 vCPU-minutes."]}}